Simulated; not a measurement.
{"formula": "CaRh2PdB", "space_group": "P4/mmm", "property": "relaxed structure and formation energy", "method": {"name": "r²SCAN", "program": "dft", "known_error": "On alloys and other crystals with few anions or none in our tests, it missed measured formation enthalpies by 0.05 eV per atom and volumes by 1.5% on average. Its competing phases and elements may have used any of our builds. Put on one zero, their energies agreed within 0.13 meV per atom in nine of ten, but about one magnetic run in fifty ended in another state."}, "notes": ["A learned potential took the relaxation's first steps, and DFT finished it. No distortion of lower symmetry was looked for, except any that an order of spins or orbitals brings, so the crystal may be unstable against one.", "The hull is built from a list of measured and predicted phases of these elements, in the same method. Most of those were relaxed by a learned potential and then loosely by DFT, which in a few left the potential's cell as it was.", "In our tests the cohesive energies of 22 transition metals missed by 0.4 eV per atom on average, and a compound carries its elements' errors in proportion.", "The states at the Fermi level are averaged over about 0.1 eV.", "Our list of phases has no other structure of this formula, so none was compared."], "caution": "Some of these results are doubtful; see the notes after them.", "values": {"formation_energy_eV_per_atom": -0.528, "energy_above_hull_meV_per_atom": 98, "cohesive_energy_eV_per_atom": 5.18, "band_gap_eV": 0.0, "states_at_fermi_level_per_eV_per_atom": 0.67, "unenhanced_sommerfeld_coefficient_mJ_per_K2_per_mol_of_atoms": 1.58, "density_g_per_cm3": 8.14, "volume_Å3_per_atom": 14.81, "magnetic_order": "ferromagnetic", "kind_of_order_is_decided_in_this_method": false, "net_moment_μB_per_formula_unit": 0.52, "dimensions_of_bonding": 3, "is_polar": false, "nearest_neighbours_Å": {"Rh–B": 2.09, "Pd–B": 2.12, "Ca–Pd": 2.95}, "neighbours": {"Ca": "4 Pd at 2.95 Å and 8 Rh at 2.98 Å [cuboctahedron]", "Rh": "2 B at 2.09 Å (180° apart), 4 Rh at 2.95 Å, 4 Ca at 2.98 Å and 4 Pd at 2.98 Å", "Pd": "2 B at 2.12 Å (180° apart), 4 Ca at 2.95 Å and 8 Rh at 2.98 Å", "B": "4 Rh at 2.09 Å and 2 Pd at 2.12 Å [BRh₄Pd₂ octahedron]"}, "lowest_mixture_of_other_formulas": [{"formula": "CaRh3B2", "space_group": "P6/mmm", "share_of_atoms": 0.6, "formation_energy_eV_per_atom": -0.687, "structure_is_from": "the Materials Project"}, {"formula": "CaPd2", "space_group": "Fd-3m", "share_of_atoms": 0.3, "formation_energy_eV_per_atom": -0.716, "structure_is_from": "the Materials Project"}, {"formula": "Rh", "share_of_atoms": 0.1}], "energy_above_that_mixture_meV_per_atom": 98}, "structure": {"cell": {"a": 4.177, "c": 4.245}, "sites": [["Ca", "1a", 0, 0, 0], ["Rh", "2e", 0, 0.5, 0.5], ["Pd", "1c", 0.5, 0.5, 0], ["B", "1d", 0.5, 0.5, 0.5]], "relaxed_in": "r²SCAN", "before_relaxation": {"source": "a calculated one from the Alexandria database", "space_group": "P4/mmm", "cell": {"a": 4.212, "c": 4.281}, "sites": [["Ca", "1a", 0, 0, 0], ["Rh", "2e", 0, 0.5, 0.5], ["Pd", "1c", 0.5, 0.5, 0], ["B", "1d", 0.5, 0.5, 0.5]]}}, "notes_on_the_results": {"notes": ["The formation energy is relative to fcc Ca, fcc Rh, fcc Pd (ferromagnetic in r²SCAN, unlike the real metal; the moments lower that metal by about 10 meV per Pd atom) and α-rhombohedral B.", "The magnetic order is undecided, since the lowest states are too close to rank with confidence. DFT often gives a metal weak moments that the real one lacks, so this one's may not be real."]}, "run_times": {"relaxation_and_ground_state": ["The learned potential PET-MAD, first guess at the structure, which DFT may not use (5 atoms): 13 s on 4 vCPUs (AMD EPYC).", "r²SCAN single point, 10 runs: from 5 s (5 atoms, 432 k-points, light settings) to 47 s (10 atoms, 216 k-points, spin-polarised, light settings) on 4 vCPUs, summing to 3.1 min.", "r²SCAN relaxation (5 atoms, 490 k-points, spin-polarised, 4 steps): 18 s on 4 vCPUs (AMD EPYC).", "r²SCAN single point with band energies (5 atoms, 1,152 k-points, bands at 270 k-points, spin-polarised): 12 s on 16 vCPUs (AMD EPYC).", "Together these used 18 vCPU-minutes."]}}